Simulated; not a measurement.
{"formula": "VMnSb", "space_group": "F-43m", "property": "orbital make-up of the electronic states", "method": {"name": "r²SCAN, with Löwdin's projections of the states", "program": "our DFT code", "known_error": "In our tests on 61 crystals, our DFT code and VASP agreed within 0.05 eV on a centre and 1 point on a share nine times in ten, but another choice of orbitals often changes a share by 10 to 60% of itself, and typically moves a centre by 0.1 eV, or by 0.3 for an early metal's d and 0.7 for a metal's p."}, "notes": ["Our DFT code projects the states on free atoms' orbitals, made orthogonal by Löwdin's method, and our own script averages over energy, so counts and shares are approximate.", "A shell's centre is the mean energy of the middle 80% of its filled states, over all its element's atoms, and its marks are the means around their 10% and 90% points. Its count includes its share of the bonds, so a formally empty shell has one too.", "Energies are from the Fermi level, and states are counted down to −12 eV, or −17 for V 3d, Sb 5s and Sb 5p. A shell may have gaps between its marks, so its centre is a mean and needn't be a level. Weight in a distant band can pull a mark far out, and the centre too.", "Densities of states are of both spins, and are converged to about 5%, except beside narrow peaks and in dips. Those at the Fermi level are averaged over about 0.1 eV, so beside a steep edge they take in its tail.", "The rest of the states lies in shells that aren't named, such as most elements' outer s, or in no orbital, as between the atoms. Most metals' empty p shells aren't projected on, so their neighbours' counts and shares take in part of that weight.", "These states are calculated without spin–orbit coupling, which would split Sb 5p.", "The remaining notes are on the crystal's structure and ground state.", "r²SCAN can give a metal moments that are too large, or that the real one lacks, and can choose the wrong order.", "r²SCAN's large moments on V or Mn made several metals' volumes over 5% too large in our tests."], "values": {"filled_shells": {"V 3d": {"electrons_per_atom": 3.9, "centre_eV": -1.67, "lower_mark_eV": -3.7, "upper_mark_eV": -0.6}, "Mn 3d": {"electrons_per_atom": 5.8, "centre_eV": -2.76, "lower_mark_eV": -4.3, "upper_mark_eV": -1.1}, "Sb 5s": {"electrons_per_atom": 1.6, "centre_eV": -10.28, "lower_mark_eV": -11.0, "upper_mark_eV": -7.4}, "Sb 5p": {"electrons_per_atom": 4.0, "centre_eV": -3.66, "lower_mark_eV": -5.5, "upper_mark_eV": -1.3}}, "states_at_the_fermi_level_per_eV_per_atom": 0.43, "mean_states_per_eV_per_atom_in_ranges_from_the_fermi_level": {"−1.5 to 0 eV": 0.88, "−0.3 to 0 eV": 0.48, "0 to 0.3 eV": 0.4, "0 to 1.5 eV": 0.62}, "shares_at_the_fermi_level_percent": {"V 3d": 49, "Mn 3d": 30, "Sb 5p": 9, "Sb 5s": 1, "the rest": 11}, "states_at_the_fermi_level_per_eV_per_atom_of_its_element": {"V 3d": 0.63, "Mn 3d": 0.39, "Sb 5s": 0.007, "Sb 5p": 0.12}}, "structure": {"cell": {"a": 6.093}, "sites": [["V", "4a", 0, 0, 0], ["Mn", "4c", 0.25, 0.25, 0.25], ["Sb", "4b", 0.5, 0.5, 0.5]], "relaxed_in": "r²SCAN", "starting_structure": "a calculated one from the Open Quantum Materials Database"}, "ground_state": {"method": "r²SCAN", "program": "our DFT code", "energy_above_hull_meV_per_atom": 69, "magnetic_order": "ferrimagnetic"}, "notes_on_the_results": {"notes": ["Within 1.5 eV of the Fermi level the density of states, per eV and atom and averaged over about 0.1 eV, is highest (3.41) at −1.45 eV. It stays above half of that from −1.63 to −1.27 eV, which reaches beyond those 1.5 eV. Within 1.5 eV of the Fermi level it is lowest (0.24) at +0.75 eV.", "The remaining notes are on the crystal's structure and ground state.", "The crystal lies 69 meV per atom above another structure of this formula, one from our own calculations in space group P4/nmm."]}, "run_times": {"this_property": ["Our DFT code, r²SCAN single point with density of states (3 atoms, 10×10×10 k-mesh, 19×19×19 k-mesh for the density of states, spin-polarised): 44 s on 4 vCPUs (Intel Xeon)."]}}